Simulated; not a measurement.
{"formula": "Ti2FePd9", "space_group": "P4/mmm", "property": "magnetic ground state among collinear orders", "method": {"name": "r²SCAN", "program": "dft", "known_error": "On metals of V to Ni other than oxides and halides in our tests, it told rightly whether a magnet has a net moment or is an antiferromagnet in 82 of 96, made strong magnets' net moments 14% too large on average, and gave moments to 13 of 22 that have no magnetic order. Its competing phases and elements may have used any of our builds. Put on one zero, their energies agreed within 0.13 meV per atom in nine of ten, but about one magnetic run in fifty ended in another state."}, "notes": ["The moments are spins alone, and a site's is that within a sphere whose radius is about 0.4 of its atom's shortest bond.", "A label such as Pd4 counts that element's sites, in the structure's order.", "Plain r²SCAN's moments in the antiferromagnetic metals that we tested were about right where the measured ones are large, but 1 to 2 μB too high where those are about 2 μB or less. Plain r²SCAN also gives moments, small or large, to many metals that have no magnetic order."], "caution": "Some of these results are doubtful; see the notes after them.", "values": {"magnetic_order": "antiferromagnetic", "kind_of_order_is_decided_in_this_method": true, "net_moment_μB_per_formula_unit": 0.0, "site_moments_μB": {"Fe": [3.64, -3.64], "Pd4": [0.06, -0.06, 0.0]}, "list_of_orders": [{"order": "the ground state's order (spins opposed in half of the Fe–Fe pairs at 3.89 Å and all at 11.64 Å)", "energy_meV_per_magnetic_atom": -39}, {"order": "spins opposed in half of the Fe–Fe pairs at 3.89 Å and none at 11.64 Å", "energy_meV_per_magnetic_atom": -37}, {"order": "spins opposed in none of the Fe–Fe pairs at 3.89 Å and all at 11.64 Å", "energy_meV_per_magnetic_atom": -13.7}, {"order": "parallel spins", "energy_meV_per_magnetic_atom": 0}, {"order": "spins opposed in all of the Fe–Fe pairs at 3.89 Å and all at 11.64 Å", "energy_meV_per_magnetic_atom": 25}]}, "structure": {"cell": {"a": 3.882, "c": 11.663}, "sites": [["Ti", "2g", 0, 0, 0.3292], ["Fe", "1a", 0, 0, 0], ["Pd", "1c", 0.5, 0.5, 0], ["Pd", "2e", 0, 0.5, 0.5], ["Pd", "2h", 0.5, 0.5, 0.334], ["Pd", "4i", 0, 0.5, 0.1678]], "relaxed_in": "r²SCAN", "starting_structure": "a calculated one from the Alexandria database"}, "ground_state": {"method": "r²SCAN", "program": "dft", "energy_above_hull_meV_per_atom": 0}, "notes_on_the_results": {"notes": ["By their coarse meshes of k-points, the list's energies can be several meV off.", "Spins are opposed in half of the Fe–Fe pairs at 3.88 Å and in all at 5.49 Å. The spins form alternating (101) layers, 3.7 Å apart.", "This is the lowest state found from seven collinear starts. The list's distances and energies, per Fe, are from rougher runs with fewer k-points, on the structure relaxed from parallel spins. With the two compared states relaxed and with the full k-points, this state lies 42 meV per Fe below parallel spins. The list leaves out further states, from +27 up."]}}